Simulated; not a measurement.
{"formula": "SrIn2S4", "space_group": "Fddd", "property": "point defect", "of": {"defect": "Sr vacancy", "site": ["Sr", "8b", 0.125, 0.125, 0.625]}, "method": {"name": "HSE06 supercell at one k-point, with the atoms held where r²SCAN+rVV10 left them after a search in PBEsol, and corrected for its size", "program": "VASP 6.6.1, with our DFT code for the band gap and the permittivities, and pydefect 0.10.1 for the correction"}, "notes": ["Charges from +2 to −2 were calculated, in a supercell of 56 atoms whose images lie 12.3 Å apart. There, at one mean-value k-point, away from Γ, VASP relaxed 28 defect structures with PBEsol, and then, with r²SCAN+rVV10, the best at each charge that the defect held. A relaxation stops, often at its first step in the second functional, once it is predicted to gain under 4 meV more in the first or 8 meV in the second, and that gain is counted. One that runs out of steps may have up to 50 meV left. The size correction (after Kumagai and Oba) uses a static permittivity of 8.1 to 10.9 by axis. Of three sites it is on the one that is lowest at a charge of −2, by 0.10 and 0.24 eV in PBEsol. Its other charges were started only there, and on another site its levels may differ.", "VASP then ran HSE06 on six of the defect's structures and on the perfect cell, with the atoms held. Those are the states that were stable in r²SCAN or might become so, and the hybrid hasn't tested any other charge. The valence-band top is the perfect cell's highest level, moved by r²SCAN's step from its k-point to the true top, and the gap of 3.2 eV is HSE06's by our DFT code.", "Only the nearest neighbours are listed, so longer bonds may be left out.", "The remaining notes are on the crystal's structure and ground state.", "The gap in r²SCAN+rVV10 is typically 20 to 30% too narrow, by our tests."], "caution": "Some of these results are doubtful; see the notes after them.", "structure": {"origin_choice": 2, "cell": {"a": 13.066, "b": 20.901, "c": 21.098}, "sites": [["Sr", "8a", 0.125, 0.125, 0.125], ["Sr", "8b", 0.125, 0.125, 0.625], ["Sr", "16f", 0.125, 0.3717, 0.125], ["In", "32h", 0.0911, 0, 0.9464], ["In", "32h", 0.1242, 0.2507, 0.488], ["S", "32h", -0.0011, 0.0895, 0.9997], ["S", "32h", 0.006, 0.0016, 0.1565], ["S", "32h", 0.0014, 0.0888, 0.5], ["S", "32h", 0.0182, -0.0014, 0.6628]], "relaxed_in": "r²SCAN+rVV10", "starting_structure": "a measured one from the Crystallography Open Database"}, "values": {"host_band_gap_eV": 3.22, "stable_charges": [2, 0, -2], "further_charges_may_be_stable": true, "transition_levels": [{"charges": "+2/0", "above_valence_band_eV": 0.79, "below_conduction_band_eV": 2.42}, {"charges": "0/-2", "above_valence_band_eV": 1.24, "below_conduction_band_eV": 1.98}]}, "ground_state": {"method": "r²SCAN+rVV10", "program": "our DFT code", "energy_above_hull_meV_per_atom": 0, "magnetic_order": "none"}, "notes_on_the_results": {"notes": ["As the Fermi level rises through the gap, the defect's charge goes from +2 to 0, then −2. (+2/0) lies 0.79 eV above the valence-band top and 2.42 eV below the conduction-band bottom. It takes more than one electron at once (negative U), and there the charge +1 lies 0.56 eV higher. (0/−2) lies 1.24 eV above the valence-band top and 1.98 eV below the conduction-band bottom. It takes more than one electron at once (negative U), and there the charge −1 lies 0.57 eV higher.", "Counting from the valence-band top, the study from r²SCAN+rVV10's energies, in the same gap, has (+2/0) at 0.74 eV; (0/−2) at 1.16 eV.", "At a charge of −2, its 8 nearest S (at first 3.09 to 3.18 Å away) move about 0.05 Å outwards. At a charge of 0, one S atom nearby moves 1.7 Å, and then has 1 S at 2.09 Å. At a charge of +2, one S atom nearby moves 3.7 Å, into the empty site, and then has 2 S at 2.14 Å.", "At a charge of +2 and 0 at least one starting structure didn't settle, or rearranged the whole cell, and is left out. At a charge of 0 or above, the vacancy's holes can bond the anions around it in many ways. So further starting structures brought those anions together, or moved one towards the empty site. The most promising new structures, if any, were also relaxed in r²SCAN+rVV10, and count where it finds them clearly lower. A still lower one isn't ruled out.", "The study in r²SCAN has these doubts, which the hybrid hasn't tested. With the Fermi level at the valence-band top, In on Sr's site and a distant vacancy of In together cost 0.8 eV less, so there this vacancy may turn into such a pair.", "HSE06 often makes so wide a gap too narrow, by a few tenths of an eV or, in the widest, by over 2 eV, so levels may lie further from one edge or both than is given, and one just inside the true gap may be missed."], "on_the_method": {"known_error": "This sort of defect wasn't checked systematically, but donors' levels deeper than 0.1 eV were 0.3 eV from measured ones on average, and anion vacancies' 0.5 eV."}}, "run_times": {"this_property": ["Our DFT code, r²SCAN single point, 2 runs (56 atoms): 15 s (2×2×2 k-mesh) and 24 s (3×3×3 k-mesh) on 16 vCPUs (AMD EPYC).", "Our DFT code, r²SCAN single point with band energies, 2 runs (56 atoms, 2×2×2 k-mesh): 33 s (bands at 11 k-points) and 68 s (bands at 36 k-points) on 16 vCPUs (AMD EPYC).", "Our DFT code, HSE06 single point with band energies (56 atoms, 4 k-points, bands at 2 k-points): 4.2 min on 32 vCPUs (AMD EPYC).", "Our DFT code, r²SCAN single point with band energies (56 atoms, 3×3×3 k-mesh, bands at 4 k-points): 26 s on 16 vCPUs (AMD EPYC).", "Our DFT code, r²SCAN DFPT Γ-point phonons, permittivity and Born charges with their ground state (56 atoms, 16 k-points, further k-points of its own for the field's response): 10 min on 16 vCPUs (AMD EPYC).", "pydefect, finite-size charge corrections, 32 runs: 2 to 4 s each on 4 vCPUs, summing to 79 s.", "Its runs, timed or not, include those on the perfect crystal, and the semilocal search for the defect's structures."]}}